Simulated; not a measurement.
{"formula": "Mg3NbPt12", "space_group": "P4/mmm", "property": "plasma frequency and Fermi velocity", "method": {"name": "r²SCAN", "program": "The DFT code and BoltzTraP2 26.3.1", "known_error": "In our tests on 28 metals, its plasma frequencies missed the measured ones by 13% in the median and were mostly too high, most of all in the magnets Fe and FeSn, at 1.7 and 2.6 times the measured."}, "notes": ["BoltzTraP2 interpolated the bands from 546 irreducible k-points. The sums over the Fermi surface are at 300 K, without spin–orbit coupling. The plasma frequency is Drude's, unscreened. All electrons are taken to have one mean free path λ, which isn't calculated. Correlations that make electrons heavier are left out."], "structure": {"cell": {"a": 3.942, "c": 15.728}, "sites": [["Mg", "1a", 0, 0, 0], ["Mg", "2g", 0, 0, 0.2467], ["Nb", "1b", 0, 0, 0.5], ["Pt", "1c", 0.5, 0.5, 0], ["Pt", "1d", 0.5, 0.5, 0.5], ["Pt", "2h", 0.5, 0.5, 0.2498], ["Pt", "4i", 0, 0.5, 0.1244], ["Pt", "4i", 0, 0.5, 0.3764]], "relaxed_in": "r²SCAN", "starting_structure": "a calculated one from the Alexandria database"}, "values": {"plasma_frequency_eV": 4.02, "rms_fermi_velocity_1e5_m_per_s": 3.61, "resistivity_times_mean_free_path_1e-16_ohm_m2": 12.0, "lowest_plasma_frequency_eV": 3.14, "highest_plasma_frequency_eV": 4.4, "resistivity_times_mean_free_path_along_best_axis_1e-16_ohm_m2": 10.0, "resistivity_times_mean_free_path_along_worst_axis_1e-16_ohm_m2": 19.5}, "ground_state": {"method": "r²SCAN", "program": "dft", "energy_above_hull_meV_per_atom": 2, "magnetic_order": "none"}, "notes_on_the_results": {"notes": ["The plasma frequency is 4.40 eV in the ab plane and 3.14 along c, with a root mean square of 4.02. On their own k-mesh, these sums have 0.73 states per eV and atom at the Fermi level.", "The resistivity times λ is 10.0 × 10⁻¹⁶ Ω m² in the ab plane and 19.5 along c, with a harmonic mean of 12.0."]}, "run_times": {"this_property": ["r²SCAN single point with band energies, 7 runs (16 atoms, 196 k-points): from 14 s (bands at 44 k-points) to 59 s (bands at 320 k-points) on 16 vCPUs, summing to 3.7 min.", "BoltzTraP2, band interpolation and Boltzmann transport, 4 runs (16 atoms, 14 bands): from 3 s (44 irreducible k-points) to 7 s (546 irreducible k-points) on 4 vCPUs (AMD EPYC), summing to 20 s.", "Together these used 61 vCPU-minutes."]}}